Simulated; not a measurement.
{"formula": "BaMgRhIn3", "space_group": "Pmma", "property": "optical response and colour of a metal", "method": {"name": "r²SCAN", "program": "dft", "known_error": "In our tests on 21 metals, its reflectance near 633 nm missed the measured one by 4 percentage points in the median, but by 19 to 28 in copper, TiN and AuAl₂, and in an earlier test by 38 in VN."}, "notes": ["The spectrum is that of independent particles, without local fields or spin–orbit coupling. The free electrons' damping isn't calculated, but taken as 0.1 eV. The transitions between bands are smeared by 0.1 eV, and their lifetimes, which would smooth peaks and dips, are left out.", "A reflectance is a flat surface's at normal incidence, and the colour is that of its mirror reflection in daylight. They and ε are means over polarisations. The film is free-standing and has that mean ε, and the sunlight is AM1.5G. The sphere is far smaller than the wavelength, and a value for a range is a mean over photon energy.", "The lowest plasmon is taken as the first energy at which ε₁ rises through zero with an ε₂ under 2, or under 5 if that zero is sharp. The strongest peak of energy loss can lie far higher. Over 8 eV ε₁ often grazes zero, so the plasmon can be many eV wide, and another zero could have counted. Its energy hasn't been tested against measurement."], "structure": {"cell": {"a": 8.594, "b": 4.379, "c": 8.027}, "sites": [["Ba", "2e", 0.25, 0, 0.4048], ["Mg", "2a", 0, 0, 0], ["Rh", "2e", 0.25, 0, 0.8183], ["In", "2f", 0.25, 0.5, 0.0538], ["In", "4j", 0.0656, 0.5, 0.7224]], "relaxed_in": "r²SCAN", "starting_structure": "a calculated one, made by putting other elements into a structure from the Materials Project or the Crystallography Open Database and relaxing it with the learned potential PET-OMat"}, "values": {"unscreened_plasma_energy_of_free_electrons_eV": 3.91, "least_unscreened_plasma_energy_over_polarisations_eV": 3.22, "polarisation_of_plasmon_and_onset": "along a", "lowest_plasmon_eV": 11.17, "interband_onset_eV": null, "reflectance_percent": {"450 nm": 52, "550 nm": 54, "633 nm": 58, "650 nm": 57}, "permittivity_at_633_nm": {"ε1": -4.0, "ε2": 19}, "interband_ε2": {"0.5 eV": 38, "0.75 eV": 34, "1 eV": 32, "1.25 eV": 29, "1.5 eV": 21, "2 eV": 18, "3 eV": 11, "5 eV": 5.4}, "plasmonic_quality_−ε1/ε2_at_633_nm": 0.21, "colour_CIELAB": {"L*": 79, "a*": 1, "b*": 2, "C*": 2}, "sunlight_absorbed_by_an_opaque_piece_percent": 41, "daylight_through_a_10_nm_film_percent": 27, "width_of_hyperbolic_range_eV": 0.0, "absorption_of_a_small_sphere_in_water_um2_per_um3": {"400 to 700 nm": 19, "700 to 1350 nm": 5.9}, "mean_interband_ε2_from_800_to_2500_nm": 30}, "ground_state": {"method": "r²SCAN", "program": "dft", "energy_above_hull_meV_per_atom": 42, "magnetic_order": "none"}, "notes_on_the_results": {"notes": ["The free electrons' plasma energy is 3.91 eV (4.3 along a, 4.2 along b and 3.2 along c). The plasmon is given for light polarised along a, where the crystal conducts best. That polarisation's ε₁ first rises through zero at 1.58 eV, but with an ε₂ of 16 that is too damped to count as a plasmon. The lowest zero that is sharp, or has little loss, is the plasmon at 11.17 eV.", "For light polarised along a, the ε₂ of the transitions between bands is already over 1 at 0.3 eV, the lowest energy that is looked at, so no onset is given. A clear window, in which it stays under 1 just above the plasmon, is looked for only where the plasmon lies under 5 eV.", "At 633 nm, depending on the polarisation, it reflects 56% along a, 54% along b and 62% along c, a contrast of 9 points by the unrounded values.", "The absorption of a small sphere of it in water has no strong, clear peak between 0.5 and 5 eV, but rises to 99 μm² per μm³ by 5 eV. The sphere's plasmon needs ε₁ near −3.5 and a small ε₂.", "From 0.72 eV to 1.29 eV, ε₁ is negative for one polarisation and positive for another, and that is the widest of several such stretches. But to count as hyperbolic it has to be larger in size than ε₂ in both, and no such range is 0.05 eV wide. Within that stretch it comes nearest at 0.96 eV, where ε is −3.8 + 29i along a, −14 + 36i along b and 5.5 + 37i along c."]}, "run_times": {"this_property": ["r²SCAN single point with independent-particle optics (12 atoms, 224 k-points, 112-point k-mesh for the optics, 182 bands, k·p interpolation between the k-points): 2.7 min on 4 vCPUs (AMD EPYC)."]}}